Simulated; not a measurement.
{"formula": "Rb3U3SnSe8", "space_group": "R-3m", "property": "plasma frequency and Fermi velocity", "method": {"name": "r²SCAN+rVV10", "program": "The DFT code and BoltzTraP2 26.3.1", "known_error": "In our tests on 28 metals, its plasma frequencies missed the measured ones by 13% in the median and were mostly too high, most of all in the magnets Fe and FeSn, at 1.7 and 2.6 times the measured."}, "notes": ["BoltzTraP2 interpolated the bands from 366 irreducible k-points. The sums over the Fermi surface are at 300 K, without spin–orbit coupling. The plasma frequency is Drude's, unscreened. All electrons are taken to have one mean free path λ, which isn't calculated. Correlations that make electrons heavier are left out.", "In reality an actinide's 5f bands are much changed by spin–orbit coupling and by correlation, which are left out, so these figures are only a rough guide wherever those bands reach the Fermi level.", "These are the figures of the magnetic order that is given, and can change much with that order.", "The remaining notes are on the crystal's structure and ground state.", "A partly filled 5f shell has several states in r²SCAN, and a calculation can end in one that is up to 0.1 eV per atom above the lowest, with another gap and another ranking of the magnetic orders.", "The ground state's moments on uranium are the spins alone, without the orbital moments that spin–orbit coupling brings. The real moments on uranium, and their order, may be quite different, or they may vanish.", "r²SCAN puts the filled 5f levels of uranium too high and the empty ones too low, which can close a gap, and then makes its magnetic order unreliable.", "r²SCAN+rVV10 can give a metal moments that are too large, or that the real one lacks, and can choose the wrong order."], "caution": "Some of these results are doubtful; see the notes after them.", "structure": {"cell": {"a": 8.525, "c": 23.581}, "sites": [["Rb", "9d", 0.5, 0, 0.5], ["U", "9e", 0.5, 0, 0], ["Sn", "3a", 0, 0, 0], ["Se", "6c", 0, 0, 0.267], ["Se", "18h", 0.1593, 0.8407, 0.6013]], "relaxed_in": "r²SCAN+rVV10", "starting_structure": "a calculated one from the Alexandria database"}, "values": {"plasma_frequency_eV": 1.18, "rms_fermi_velocity_1e5_m_per_s": 2.39, "resistivity_times_mean_free_path_1e-16_ohm_m2": 87.8, "lowest_plasma_frequency_eV": 0.03, "highest_plasma_frequency_eV": 1.45, "resistivity_times_mean_free_path_along_best_axis_1e-16_ohm_m2": 58.6, "resistivity_times_mean_free_path_along_worst_axis_1e-16_ohm_m2": null, "spin_polarisation_of_current_percent": 100}, "ground_state": {"method": "r²SCAN+rVV10", "program": "dft", "energy_above_hull_meV_per_atom": 5, "magnetic_order": "ferromagnetic", "kind_of_order_is_decided_in_this_method": false}, "notes_on_the_results": {"notes": ["The plasma frequency is 1.45 eV in the ab plane and 0.03 along c, with a root mean square of 1.18.", "The resistivity times λ is 58.6 × 10⁻¹⁶ Ω m² in the ab plane and over 100000 along c, with a harmonic mean of 87.8. A product of over 999 isn't given as a value, since it is only rough, and the k-mesh's noise can make it far too low.", "The mean plasma frequency is 1.18 eV for the majority spin and 0.00 eV for the minority spin, which add in squares. In these sums the two spins have 0.31 and 0.00 states per eV and atom. With one relaxation time, the current's spin polarisation is 100%, in favour of the majority spin.", "A plasma frequency under 0.2 eV may be mostly the k-mesh's noise.", "The remaining notes are on the crystal's structure and ground state.", "The magnetic order is undecided, since the lowest states are too close to rank with confidence."]}, "run_times": {"this_property": ["r²SCAN+rVV10 single point with band energies, 7 runs (15 atoms, 6×6×6 k-mesh, spin-polarised): from 2.2 min (bands at 28 k-points) to 12 min (bands at 366 k-points) on 16 vCPUs (Intel Xeon), summing to 40 min.", "BoltzTraP2, band interpolation and Boltzmann transport, 4 runs (15 atoms, 7 bands): from 3 s (28 irreducible k-points) to 4 s (146 irreducible k-points) on 4 vCPUs (Intel Xeon), summing to 13 s.", "Together these used 11 vCPU-hours."]}}